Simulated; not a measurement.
{"formula": "Cd4TeSeS2", "space_group": "I-42m", "property": "doping limits", "method": {"name": "r²SCAN+rVV10 supercells of the charged native defects, at one k-point, corrected for their size, and set against HSE06's band edges", "program": "VASP 6.6.1, with our DFT code for the band edges and the permittivity, and pydefect 0.10.1 for the correction", "known_error": "Where two crystals' limits differed by 0.75 eV or more, the one with the lower value had reached the higher measured carrier density in 26 of 26 p-type pairs, mostly against three oxides, and 36 of 47 n-type ones, and in wide gaps the limits can be too hopeful by 0.7 eV or more."}, "notes": ["A limit is the Fermi level at which the first of these native defects costs nothing, and says nothing of whether a dopant dissolves or is shallow.", "The remaining notes are on the crystal's structure and ground state.", "Without spin–orbit coupling, a narrow gap in r²SCAN+rVV10 of a compound of Sb, Te, Hg or Tl can be too wide as well as too narrow.", "With spin–orbit coupling a gap in r²SCAN+rVV10 is usually too narrow, so it needn't be nearer the real one than the gap without."], "caution": "Some of these results are doubtful; see the notes after them.", "values": {"host_band_gap_eV": 1.59, "p_type_limit_above_valence_band_eV": -0.06, "n_type_limit_below_conduction_band_eV": -0.75, "growth_for_these_limits": "the best for each doping"}, "structure": {"cell": {"a": 6.09, "c": 12.104}, "sites": [["Cd", "8i", 0.2392, 0.2392, 0.3644], ["Te", "2a", 0, 0, 0], ["Se", "2b", 0, 0, 0.5], ["S", "4d", 0, 0.5, 0.25]], "relaxed_in": "r²SCAN+rVV10", "starting_structure": "a calculated one from the Alexandria database"}, "ground_state": {"method": "r²SCAN+rVV10", "program": "our DFT code", "energy_above_hull_meV_per_atom": 24, "magnetic_order": "none"}, "notes_on_the_results": {"notes": ["The limits are from vacancies of Cd, Te, Se and S; interstitial Cd, Te, Se and S; the antisites S on Cd, Se on Cd, Te on Cd, Cd on S, Cd on Se and Cd on Te. Net charges are in brackets, with any spin. With its electrons paired, each is taken at its usual charges, or, if it has none, at growing charges of both signs, up to one that is too great for it, and beyond 4 only as far as its ions' full charges lead. Unpaired electrons are tried where one of those states has a level for them. A listed state needn't be the defect's stable one anywhere in the gap, and at a high charge may include carriers that the host traps beside it. The supercell has 48 atoms, and its images lie 11.4 Å apart. There, at one mean-value k-point, away from Γ, VASP relaxed 67 defect structures with PBEsol, and then, with r²SCAN+rVV10, each defect's best at each charge that it held. A relaxation stops, often at its first step in the second functional, once it is predicted to gain under 4 meV more in the first or 8 meV in the second, and that gain is counted. One that runs out of steps may have up to 50 meV left. The size correction (after Kumagai and Oba) uses a static permittivity of 9.8.", "Aligned by the mean electrostatic potential, HSE06's valence-band top lies 0.28 eV below r²SCAN+rVV10's, and its conduction-band bottom 0.24 eV above r²SCAN+rVV10's, whose gap is 1.07 eV with the supercell's settings. These values leave out spin–orbit coupling, which narrows the ground state's gap by 0.14 eV. The chemical potentials are bounded by the crystal's competing phases, calculated in our DFT code with r²SCAN+rVV10 at 0 K. Any lower form of its own formula is ignored. These energies put the crystal 24 meV per atom above its competing phases of other formulas, which is within the functional's error, so it is taken as level with them, which narrows the chemical potentials' range or fixes them.", "p-type limit: −0.06 eV, counted from the valence-band top into the gap, and so inside the band. Only with the Fermi level there would interstitial Cd (2+) cost nothing. By HSE06's edges that is too near the edge to tell whether p-type doping is hindered. This is with chemical potentials, counted from the elements at 0 K, of −1.03 eV for Cd, 0.00 eV for Te, −0.42 eV for Se and −0.54 eV for S, in equilibrium with elemental Te, solid CdS from the Materials Project, solid CdSe from the Materials Project and solid CdTe from the Materials Project.", "In that growth, with the Fermi level at the valence-band top, the formation energies, in the order in which the donors would pin it, are 0.11 eV for interstitial Cd (2+), 0.43 eV for the S vacancy (2+), 0.61 eV for Te on Cd (2+), 0.71 eV for the Se vacancy (2+), 0.78 eV for the Te vacancy (2+), 1.81 eV for Cd on S (4+), 2.23 eV for Cd on Se (4+), 2.27 eV for Cd on Te (4+), 1.84 eV for Cd on S (3+, spin 1/2), 2.00 eV for Cd on Se (3+, spin 1/2), 2.12 eV for Cd on Te (3+, spin 1/2), 1.64 eV for Cd on S (2+), 1.65 eV for Se on Cd (2+), 1.73 eV for Cd on Se (2+), 1.87 eV for Cd on Te (2+), 0.98 eV for Te on Cd (+, spin 1/2), 2.31 eV for S on Cd (2+), 1.81 eV for Se on Cd (+, spin 1/2), 2.21 eV for S on Cd (+, spin 1/2), 2.82 eV for Cd on S (+, spin 1/2) and 2.89 eV for Cd on Te (+, spin 1/2). Where a defect costs more at a greater charge, by these energies it never takes that charge with the Fermi level in the gap. Interstitial Cd (2+) has 2 S at 2.59 Å, 1 Se at 2.65 Å and 1 Te at 2.79 Å.", "n-type limit: −0.75 eV, counted from the conduction-band bottom into the gap, and so inside the band. Only with the Fermi level there would the Se vacancy (2−) and the Cd vacancy (2−) cost nothing. This is with chemical potentials, counted from the elements at 0 K, of −0.08 eV for Cd, −0.96 eV for Te, −1.37 eV for Se and −1.49 eV for S, in equilibrium with solid CdS from the Materials Project, solid CdSe from the Materials Project and solid CdTe from the Materials Project.", "In that growth, with the Fermi level at the conduction-band bottom, the formation energies, in the order in which the acceptors would pin it, are 1.50 eV for the Se vacancy (2−), 1.50 eV for the Cd vacancy (2−), 1.94 eV for the S vacancy (2−), 2.03 eV for the Te vacancy (2−), 1.32 eV for the Se vacancy (−, spin 1/2), 3.30 eV for interstitial S (2−), 3.31 eV for Cd on S (2−), 5.01 eV for Cd on S (3−, spin 1/2), 1.67 eV for the S vacancy (−, spin 1/2), 6.72 eV for Cd on S (4−), 1.80 eV for the Te vacancy (−, spin 1/2), 3.87 eV for Cd on Te (2−), 3.94 eV for interstitial Se (2−), 2.17 eV for the Cd vacancy (−, spin 1/2), 2.51 eV for Cd on Te (−, spin 1/2), 2.58 eV for Cd on S (−, spin 1/2), 5.28 eV for interstitial Te (2−), 3.23 eV for interstitial S (−, spin 1/2), 3.68 eV for interstitial Se (−, spin 1/2) and 4.74 eV for interstitial Te (−, spin 1/2). Where a defect costs more at a greater charge, by these energies it never takes that charge with the Fermi level in the gap. Around the Se vacancy (2−), its 4 nearest Cd (at first 2.63 Å away) move about 0.45 Å inwards.", "S on Cd (4+), S on Cd (3+), Se on Cd (4+), Se on Cd (3+), Te on Cd (4+) and Te on Cd (3+) are left out, since each doesn't hold that charge here, and takes electrons from the valence band or from distant atoms. Cd on Se (2−), Cd on Se (−), Cd on Te (4−) and Cd on Te (3−) are left out, since each doesn't hold that charge here, and gives electrons to the conduction band or to distant atoms. Whether a defect holds a charge was tested only in PBEsol or r²SCAN, so a state that is left out might be held with the Fermi level between r²SCAN's band edge and HSE06's. Both limits lie beyond r²SCAN's own band edges, so such a state could pin the Fermi level sooner. A hole or an electron in a wide orbital that is made of a band's own states is taken to move with that band's edge from r²SCAN to HSE06. The formation energies above include that change, which is 0.47 eV for Cd on S (4−), 0.24 eV for Cd on S (3−, spin 1/2) and 0.47 eV for Cd on Te (2−). Far inside a band, a charge state that wasn't calculated can form first. So may one that the defect doesn't hold at the band's edge. Such a limit can therefore be too hopeful, by up to about 1 eV."]}, "run_times": {"this_property": ["Our DFT code, r²SCAN single point, 2 runs (8 atoms): 6 s (75 k-points) and 24 s (200 k-points) on 4 vCPUs.", "Our DFT code, r²SCAN single point with band energies, 3 runs (8 atoms, 75 k-points): from 10 s (bands at 4 k-points) to 15 s (bands at 3 k-points) on 4 vCPUs (Intel Xeon), summing to 36 s.", "Our DFT code, HSE06 single point (8 atoms, 75 k-points): 44 s on 16 vCPUs (AMD EPYC).", "Our DFT code, r²SCAN DFPT Γ-point phonons, permittivity and Born charges with their ground state (8 atoms, 5×5×5 k-mesh, 8×8×8 k-mesh for the density and further k-points of its own for the field's response): 2.3 min on 16 vCPUs (AMD EPYC).", "pydefect, finite-size charge corrections, 108 runs: 2 to 5 s each on 4 vCPUs (AMD EPYC), summing to 5.1 min.", "Its runs, timed or not, include those on the perfect crystal, and any on an element, but not those behind its hull of competing phases."]}}